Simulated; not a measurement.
{"formula": "Rb4CuCd3F12", "space_group": "I4/mmm", "property": "Bader charges", "method": {"name": "r²SCAN+U (U = 3 eV on Cu), with Bader's analysis of the density", "program": "our DFT code", "known_error": "In our tests on over 100 crystals, our DFT code's and VASP's mean charges of an element differed by 0.01 e in the median, and by about 0.3 e at most, in perchlorates, where our DFT code's match a calculation with all the electrons."}, "notes": ["A Bader charge is not an oxidation state: in a salt it's usually smaller, and in an alloy it also counts how the atoms share the space.", "Our own script averages the atoms' charges, and gives any maximum of the density on a bond between two like atoms of a non-metal or metalloid to those atoms.", "The remaining notes are on the crystal's structure and ground state.", "In our tests on five chlorides and bromides, the gap in r²SCAN with a U was up to 1.5 eV too narrow. We have tested no fluoride, whose gap may be several eV too narrow.", "r²SCAN+U can choose the wrong magnetic order, or give one to a crystal that really has none.", "With a U, an order of the d orbitals can distort a crystal far more than it really does."], "caution": "The crystal's structure or ground state is in some doubt; see the notes after the results.", "structure": {"cell": {"a": 8.721, "c": 8.586}, "sites": [["Rb", "8f", 0.25, 0.25, 0.25], ["Cu", "2a", 0, 0, 0], ["Cd", "2b", 0, 0, 0.5], ["Cd", "4c", 0, 0.5, 0], ["F", "4d", 0, 0.5, 0.25], ["F", "4e", 0, 0, 0.2255], ["F", "8i", 0.2426, 0, 0], ["F", "8j", 0.2527, 0.5, 0]], "relaxed_in": "r²SCAN+U (U = 3 eV on Cu)", "starting_structure": "a calculated one from the Alexandria database"}, "values": {"mean_charges_e": {"Rb": 0.91, "Cu": 1.46, "Cd": 1.49, "F": -0.8}, "mean_basin_volumes_Å3": {"Rb": 24.6, "Cu": 9.0, "Cd": 13.6, "F": 14.9}}, "ground_state": {"method": "r²SCAN+U", "program": "our DFT code", "energy_above_hull_meV_per_atom": 13, "magnetic_order": "ferromagnetic", "kind_of_order_is_decided_in_this_method": false}, "notes_on_the_results": {"notes": ["The remaining notes are on the crystal's structure and ground state.", "The crystal's relaxation began in space group Im-3m with 20 atoms in the primitive cell, and didn't keep that symmetry.", "The magnetic order is undecided, since the lowest states are too close to rank with confidence. The spins lie 7.5 Å or more apart and hardly couple, so they would be paramagnetic at all but the lowest temperatures.", "The gap depends on the order: in r²SCAN+U and on the same k-points, another state, with opposed spins and no net moment, has a gap that is 0.11 eV wider."]}, "run_times": {"this_property": ["Our DFT code, r²SCAN+U single point with Bader charges (20 atoms, 6×6×6 k-mesh, spin-polarised): 38 s on 16 vCPUs (Intel Xeon)."]}}